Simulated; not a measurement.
{"formula": "Y5Fe2In4", "space_group": "Pbam", "property": "altermagnetism and spin splitting", "method": {"name": "r²SCAN", "program": "dft", "known_error": "Its classing of a given order agreed with a second analysis for all 137 antiferromagnets in our tests, so it is as sure as the calculated order and structure."}, "notes": ["The remaining notes are on the crystal's structure and ground state.", "r²SCAN puts the magnetic metals Cr, Fe and Co too low in energy beside many of their compounds, so one that has been made can seem unstable, most of all where that element is among its competing phases.", "r²SCAN can give a metal moments that are too large, or that the real one lacks, and can choose the wrong order."], "caution": "The crystal's structure or ground state is in some doubt; see the notes after the results.", "structure": {"cell": {"a": 8.031, "b": 18.139, "c": 3.655}, "sites": [["Y", "2a", 0, 0, 0], ["Y", "4g", 0.1169, 0.4161, 0], ["Y", "4g", 0.2352, 0.2157, 0], ["Fe", "4h", 0.0204, 0.2997, 0.5], ["In", "4h", 0.0871, 0.8469, 0.5], ["In", "4h", 0.2061, 0.5686, 0.5]], "relaxed_in": "r²SCAN", "starting_structure": "a guess, made by putting other elements into a known structure and scaling its cell"}, "values": {"is_altermagnet": false, "largest_spin_moment_within_a_sphere_μB": 2.74, "best_other_order_less_best_altermagnet_meV_per_magnetic_atom": -79}, "ground_state": {"method": "r²SCAN", "program": "dft", "energy_above_hull_meV_per_atom": 128, "magnetic_order": "antiferromagnetic", "kind_of_order_is_decided_in_this_method": false}, "notes_on_the_results": {"notes": ["In the calculated order, spins are parallel out to 5.72 Å, and opposed in all of the Fe–Fe pairs at 7.27 Å and in none at 7.31 Å. The real crystal's pattern can be another.", "It isn't an altermagnet, since an inversion takes one spin's atoms to the other's, which makes the two spins' bands the same at every k-point. Of the orders that were searched, the best altermagnet lies 79 meV per Fe higher. That compares the best order of each sort on the structure and k-points of the search's rougher runs, and so leaves out what each gains by relaxing.", "The remaining notes are on the crystal's structure and ground state.", "The magnetic order is undecided, since the lowest states are too close to rank with confidence."]}}